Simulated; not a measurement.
{"formula": "Ca3In2N4", "space_group": "C2/c", "property": "Bader charges", "method": {"name": "r²SCAN, with Bader's analysis of the density", "program": "our DFT code", "known_error": "In our tests on over 100 crystals, our DFT code's and VASP's mean charges of an element differed by 0.01 e in the median, and by about 0.3 e at most, in perchlorates, where our DFT code's match a calculation with all the electrons."}, "notes": ["A Bader charge is not an oxidation state: in a salt it's usually smaller, and in an alloy it also counts how the atoms share the space.", "Our own script averages the atoms' charges, and gives any maximum of the density on a bond between two like atoms of a non-metal or metalloid to those atoms.", "The remaining notes are on the crystal's structure and ground state.", "The gap in r²SCAN is typically 20 to 30% too narrow, by our tests."], "values": {"mean_charges_e": {"Ca": 1.47, "In": 1.3, "N": -1.75}, "mean_basin_volumes_Å3": {"Ca": 12.7, "In": 15.6, "N": 17.9}}, "structure": {"cell": {"a": 10.938, "b": 8.686, "c": 5.939, "beta": 90.38}, "sites": [["Ca", "4e", 0, 0.1117, 0.25], ["Ca", "8f", 0.111, 0.3677, 0.9501], ["In", "8f", 0.2005, 0.1203, 0.6151], ["N", "8f", 0.1083, 0.3362, 0.4903], ["N", "8f", 0.1496, 0.0946, 0.9608]], "relaxed_in": "r²SCAN", "starting_structure": "a calculated one from the Alexandria database"}, "ground_state": {"method": "r²SCAN", "program": "our DFT code", "energy_above_hull_meV_per_atom": 91, "magnetic_order": "none"}, "run_times": {"this_property": ["Our DFT code, r²SCAN single point with Bader charges (18 atoms, 147 k-points): 13 s on 16 vCPUs (AMD EPYC)."]}}